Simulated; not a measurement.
{"subject": "Diffusion of one W adatom on Cu(100) with Cr in a quarter of its top layer", "series": ["Adatoms on Cu(100) with Cr in a quarter of its top layer, in which the adatom changes", "W adatoms on Cu(100), with a solute in a quarter of its top layer, in which the solute changes"], "substrate": "The cell has Cr₄Cu₇₆ and one adatom, in 10.08 × 10.08 Å at 90°, and is 22.6 Å high. It was cut from the fcc crystal (a = 3.564 Å in PBEsol), with close-packed rows along x, and its lowest 32 atoms are held. The added element's arrangement is a chosen model, p(2×2), and wasn't compared with others, such as mixed, clustered or misfitted ones. In PBEsol the slab's moments of over 0.3 μB are of both signs. The clean slab was relaxed in each semilocal method, also from one random shake, which found nothing lower by over 0.02 eV. No other reconstruction was tried, whatever the real face does.", "method": {"PBEsol": "Plane-wave PAW in the DFT code, with a cutoff of 420 eV (the middle of a smooth one), 3 × 3 k-points centred on Γ, Gaussian smearing of 0.15 eV extrapolated to zero, and a dipole correction. Spin is collinear, with a free moment. Each site and saddle is converged to 0.03 eV/Å on DFT's own forces, and each saddle's DFT curvature along its path is negative or nearly zero, unless a doubt says otherwise. Forces had an SCF tolerance of 1e-6 eV an atom, which is looser than the default. Each energy had the default, and the program's search for lower electronic states. In a magnetic slab that search keeps the order of the slab's moments.", "r²SCAN+rVV10": "Converged in the same way at its own lattice constant (-0.1%), with a cutoff of 510 eV. Its points began at PBEsol's, and it had no search of its own for other sites or paths.", "RPBE": "Converged in the same way at its own lattice constant (+3.1%), with a cutoff of 420 eV. Its points began at PBEsol's, and it had no search of its own for other sites or paths.", "search": "The learned potential PET-OMat-S v1.0.0, corrected to this case's 67 PBEsol points, proposed the structures. From 15 unlike places it found 2 sites and traced 5 paths between sites, and 6 exchanges with one surface atom, of which DFT followed the lowest if it came within about 0.6 eV of the hops. Every energy here is DFT's, but which sites a saddle joins, and the stability of each point in other directions, rest on that corrected potential.", "left_out": "The energies have no zero-point or thermal part, and no spin–orbit coupling. The cell is neutral, and the surface has no defects but those named."}, "known_errors": ["No measurement on a strained, capped, alloyed or partly covered metal was compared. Against 87 measured barriers on flat faces, mostly of metals, r²SCAN+rVV10's median error is 26% (0.08 eV), more often too high than too low, which misses our mark of 20%. Between cases that share an adatom or a substrate and differ by over 0.1 eV, it has the right order in 169 of 186 pairs, with a mean error of 47% of the mean difference. The measurements have errors too, and those of different laboratories sometimes differ severalfold. On the 67 that all three have, the median errors are 25% in r²SCAN+rVV10, 26% in PBEsol and 19% in RPBE.", "Against 26 measured adsorption energies of metal atoms, nearly all on metals, r²SCAN+rVV10's median error is 26% (0.53 eV; always guessing the measured median gives 15%), and it binds too strongly in 21. That misses our mark of 10%.", "A harder search from other starts, begun on another potential, was made for 24 random cases of this sort. It changed none of 31 barriers by over 0.03 eV, and 2 more had a value in only one of the searches. Rearranged structures are only met by chance, and it met one over 0.1 eV below the usual search's lowest in 1 of those cases. In one its lowest site was 1.6 eV (20%) higher.", "In 15 random cases on flat metals, two more layers with a finer k-mesh and more vacuum changed barriers by a mean of 0.01 eV (2% of their mean size) and at most 0.03 eV, and adsorption energies by a mean of 0.04 eV (1% or less of their mean size) and at most 0.14 eV. In 1 case the larger cell gave no barrier. In one more the two cells' lowest sites were unlike structures, 2.8 eV apart.", "In 11 random cases on flat metals, a wider cell changed barriers by a mean of 0.01 eV (3% of their mean size) and at most 0.07 eV, and adsorption energies by a mean of 0.04 eV (1% of their mean size) and at most 0.11 eV. In one more the two cells' lowest sites were unlike structures, 1.1 eV apart."], "meanings": "An adsorption energy is from the clean slab and the free atom, and is negative where the atom binds. A barrier for hopping is the highest saddle on the lowest route that was found from the adatom's lowest site to a copy of it, less that site's energy. A structure counts as rearranged, and not as a site, if an atom of the slab has left its place, or if the adatom lies over 2 Å below where it would touch the slab from above (by covalent radii).", "doubts": ["Some of these results are doubtful; see the notes after them."], "energies_eV": {"adsorption energy": {"PBEsol": -5.756, "r²SCAN+rVV10": -4.306, "RPBE": -4.131}}, "not_found": ["PBEsol has no barrier for hopping in the easiest direction, as it didn't converge on a saddle at the top of the path.", "PBEsol has no barrier for hopping in any other direction, as it didn't converge on a saddle at the top of the path.", "The barrier for exchange with a surface atom isn't given in PBEsol, r²SCAN+rVV10 and RPBE, as PBEsol's lowest route slides a whole endless row of the surface, which only so small a cell allows. That route's top lies 0.69, 0.56 and 0.58 eV above the site.", "The adsorption energy in the rearranged structure isn't given in PBEsol, as a structure that it uses has a whole endless row of the surface slid along, which only so small a cell allows."], "agreement_between_methods": ["The adsorption energy spans 1.625 eV among these 3 methods, or 34% of their mean size.", "They agree on the sign of each energy that more than one of them gives."], "sites_and_saddles_in_PBEsol": {"lowest site": {"place": "0.4 Å from a fourfold hollow", "nearest_neighbours_A": "1 Cr at 2.00", "height_over_the_clean_slab's_outermost_atom_A": 1.36, "most_displaced_atom_of_the_slab": "Cu, by 0.09 Å", "adatom's_Bader_charge_e": 0.15, "adatom's_Hirshfeld_moment_muB_along_the_top_layer's": 0.54, "change_in_the_work_function_eV": -0.25, "atoms_around_the_adatom_A": "W 0.00 0.00 0.00; Cr 0.97 1.00 -1.44; Cu 1.07 -1.57 -1.56; Cu -1.59 1.05 -1.56; Cu -1.51 -1.51 -1.46; Cu -0.26 -0.25 -3.31; Cu 3.46 0.99 -1.58; Cu 1.00 3.48 -1.57; Cu 2.26 -0.27 -3.33; Cu -0.27 2.27 -3.33; Cu -1.52 3.54 -1.56; Cu 3.55 -1.52 -1.56"}, "saddle of the exchange, whose barrier isn't given": {"nearest_neighbours_A": "1 Cr at 1.97", "height_over_the_clean_slab's_outermost_atom_A": 0.87, "most_displaced_atom_of_the_slab": "Cr, by 2.14 Å, with its neighbours 1 W at 1.97 Å", "adatom's_Bader_charge_e": 0.18, "adatom's_Hirshfeld_moment_muB_along_the_top_layer's": 0.61, "change_in_the_work_function_eV": -0.16, "adatom's_rough_share_of_the_motion_along_the_path": 0.5, "atoms_around_the_adatom_A": "W 0.00 0.00 0.00; Cr 0.08 1.96 0.18; Cu -1.08 -1.86 -1.11; Cu 1.70 -1.58 -1.07; Cu 2.23 0.94 -0.83; Cu -2.26 1.01 -0.74; Cu 0.36 -0.37 -2.70; Cu 0.32 2.06 -2.64; Cu -2.13 -0.34 -2.82; Cu -3.46 -1.33 -1.04; Cu -1.11 3.51 -1.13; Cu 1.64 3.41 -1.09; Cu 0.36 -2.89 -2.83; Cu 2.94 -0.33 -2.81"}, "end of the exchange": {"nearest_neighbours_A": "1 Cr at 2.15", "height_over_the_clean_slab's_outermost_atom_A": -0.04, "most_displaced_atom_of_the_slab": "Cr, by 2.12 Å, with its neighbours 1 W at 2.15 Å", "place": "in the place of the atom that it pushed out", "adatom's_Bader_charge_e": 0.33, "adatom's_Hirshfeld_moment_muB_along_the_top_layer's": -0.76, "change_in_the_work_function_eV": -0.31, "atoms_around_the_adatom_A": "W 0.00 0.00 0.00; Cr -1.10 1.08 1.50; Cu 2.52 0.01 -0.16; Cu -0.03 -2.53 -0.17; Cu 0.00 2.55 -0.18; Cu -2.56 -0.03 -0.16; Cu -1.27 1.25 -1.92; Cu 1.26 1.27 -1.93; Cu 1.27 -1.28 -1.93; Cu -1.28 -1.27 -1.93; Cu 2.49 -2.51 -0.13; Cu 2.50 2.51 -0.14; Cu -2.55 2.51 -0.09; Cu -2.54 -2.54 -0.14; Cu -0.01 -0.01 -3.70"}, "other site 1": {"energy_over_the_lowest_site_eV": 0.0, "place": "0.4 Å from a fourfold hollow", "nearest_neighbours_A": "1 Cr at 2.00", "height_over_the_clean_slab's_outermost_atom_A": 1.36, "most_displaced_atom_of_the_slab": "Cu, by 0.09 Å", "adatom's_Bader_charge_e": 0.15, "adatom's_Hirshfeld_moment_muB_along_the_top_layer's": 0.54, "change_in_the_work_function_eV": -0.25, "atoms_around_the_adatom_A": "W 0.00 0.00 0.00; Cr -0.98 1.00 -1.44; Cu -1.07 -1.57 -1.56; Cu 1.59 1.06 -1.56; Cu 1.51 -1.51 -1.46; Cu 0.26 -0.25 -3.31; Cu -3.46 0.99 -1.58; Cu -1.00 3.49 -1.57; Cu -2.26 -0.26 -3.33; Cu 0.27 2.27 -3.33; Cu 1.52 3.54 -1.55; Cu -3.55 -1.52 -1.55"}, "rearranged structure": {"energy_over_the_lowest_site_eV": -0.12, "nearest_neighbours_A": "1 Cr at 2.02", "height_over_the_clean_slab's_outermost_atom_A": 1.38, "most_displaced_atom_of_the_slab": "Cu, by 2.57 Å, with its neighbours 1 Cu at 2.42, 1 Cu at 2.46, 1 W at 2.46, 1 Cu at 2.49, 2 Cu at 2.51, 1 Cr at 2.51, 1 Cr at 2.57, 1 Cu at 2.58 Å", "adatom's_Bader_charge_e": 0.14, "adatom's_Hirshfeld_moment_muB_along_the_top_layer's": -0.77, "change_in_the_work_function_eV": -0.26, "atoms_around_the_adatom_A": "W 0.00 0.00 0.00; Cr 0.95 1.01 -1.46; Cu 1.09 -1.55 -1.57; Cu -1.66 1.05 -1.51; Cu -1.39 -1.52 -1.51; Cu -0.25 -0.24 -3.34; Cu 1.03 3.50 -1.61; Cu 3.54 1.01 -1.58; Cu 2.28 -0.24 -3.35; Cu -0.26 2.26 -3.36; Cu -1.41 3.54 -1.59; Cu 3.51 -1.50 -1.60"}}, "clean_surface": {"work_function_eV": {"PBEsol": 4.46, "r²SCAN+rVV10": 4.4, "RPBE": 4.14}, "top_layer's_d_band_centre_from_the_Fermi_level_eV": {"PBEsol": {"Cr": 0.44, "Cu": -2.53}}, "largest_Hirshfeld_moment_of_an_atom_muB": {"PBEsol": 3.77, "r²SCAN+rVV10": 4.05, "RPBE": 3.98}}, "free_atom": {"moment_muB": {"PBEsol": 6.0, "r²SCAN+rVV10": 6.0, "RPBE": 6.0}, "note": "Each is that method's lowest state, while the real atom has 4 unpaired electrons (by ASE's table)."}, "notes_on_the_results": {"doubts": ["The search met a structure in which the atom has gone beneath the surface, or displaced or reacted with its atoms, and which is 0.12 eV lower in PBEsol. So any barriers are those of a metastable adatom, and the barrier to that structure, which wasn't calculated, may be lower.", "For the rearranged structure, the program warned in PBEsol that it couldn't confirm the electronic state as the lowest.", "The methods give the adatom unlike spins at its lowest site, with 0.5 μB in PBEsol, 2.2 μB in r²SCAN+rVV10 and 1.4 μB in RPBE."]}, "run_times": ["r²SCAN+rVV10 relaxation of a bulk metal in the DFT code (1 atoms): 8 s on 8 vCPUs (AMD EPYC).", "r²SCAN+rVV10 relaxation of a clean slab (80 atoms): 1,005 s on 16 vCPUs (AMD EPYC).", "PBEsol relaxation of a bulk metal in the DFT code (1 atoms): 7 s on 8 vCPUs (AMD EPYC).", "PBEsol relaxation of a clean slab, 2 runs (80 atoms): 87 to 906 s each on 16 vCPUs (Intel Xeon).", "search for sites and paths on the learned potential PET-OMat-S v1.0.0 (81 atoms): 280 s on 8 vCPUs (Intel Xeon).", "PBEsol single points that steer the search in the DFT code, 15 runs (81 atoms): 17 to 41 s each on one H100.", "search for sites and paths on the learned potential PET-OMat-S v1.0.0, corrected to the DFT points so far, 5 runs (81 atoms): 166 to 306 s each on 8 vCPUs (Intel Xeon).", "PBEsol points that settle a minimum, and its search for lower states, in the DFT code, 4 runs (81 atoms): 77 to 223 s each on one H100.", "PBEsol points that settle a saddle, and its search for lower states, in the DFT code, 6 runs (81 atoms): 43 to 95 s each on one H100.", "PBEsol single point of a clean slab, with the search for lower states, in the DFT code (80 atoms): 1,158 s on 16 vCPUs (AMD EPYC).", "PBEsol states of a free atom in the DFT code (1 atoms): 13 s on 8 vCPUs (AMD EPYC).", "r²SCAN+rVV10 single point of a clean slab, with the search for lower states, in the DFT code (80 atoms): 1,467 s on 16 vCPUs (Intel Xeon).", "r²SCAN+rVV10 states of a free atom in the DFT code (1 atoms): 32 s on 8 vCPUs (AMD EPYC).", "r²SCAN+rVV10 points that settle a minimum, and its search for lower states, in the DFT code (81 atoms): 170 s on one H100.", "r²SCAN+rVV10 points that settle a saddle, and its search for lower states, in the DFT code (81 atoms): 165 s on one H100.", "RPBE relaxation of a bulk metal in the DFT code (1 atoms): 6 s on 8 vCPUs (AMD EPYC).", "RPBE relaxation of a clean slab, 2 runs (80 atoms): 49 to 992 s each on 16 vCPUs (AMD EPYC).", "RPBE single point of a clean slab, with the search for lower states, in the DFT code (80 atoms): 1,362 s on 16 vCPUs (Intel Xeon).", "RPBE states of a free atom in the DFT code (1 atoms): 13 s on 8 vCPUs (AMD EPYC).", "RPBE points that settle a minimum, and its search for lower states, in the DFT code (81 atoms): 87 s on one H100.", "RPBE points that settle a saddle, and its search for lower states, in the DFT code (81 atoms): 89 s on one H100."]}